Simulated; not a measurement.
{"formula": "LaPt2In3", "space_group": "P6/mmm", "property": "relaxed structure and formation energy", "method": {"name": "r²SCAN", "program": "our DFT code", "known_error": "On alloys and other crystals with few anions or none in our tests, it missed measured formation enthalpies by 0.05 eV per atom and volumes by 1.5% on average. Its competing phases and elements may have used any of our builds. Put on one zero, their energies agreed within 0.13 meV per atom in nine of ten, but about one magnetic run in fifty ended in another state."}, "notes": ["A learned potential took the relaxation's first steps, and DFT finished it. No distortion of lower symmetry was looked for, except any that an order of spins or orbitals brings, so the crystal may be unstable against one.", "The values with spin–orbit coupling rest on a further run, with no atom moved. All the others leave it out. In our tests on six compounds, our DFT code and VASP differed by 0.01 eV per atom on average in the coupling's effect on the formation energy.", "The hull is built from a list of measured and predicted phases of these elements, in the same method. Most of those were relaxed by a learned potential and then loosely by DFT, which in a few left the potential's cell as it was.", "In our tests the cohesive energies of 22 transition metals missed by 0.4 eV per atom on average, and a compound carries its elements' errors in proportion.", "The states at the Fermi level are averaged over about 0.1 eV.", "The formation energy is relative to double hcp La, fcc Pt and tetragonal In.", "Our list of phases has no other structure of this formula, so none was compared."], "structure": {"cell": {"a": 5.887, "c": 4.442}, "sites": [["La", "1a", 0, 0, 0], ["Pt", "2c", "1/3", "2/3", 0], ["In", "3g", 0.5, 0, 0.5]], "relaxed_in": "r²SCAN", "before_relaxation": {"source": "a guess, made by putting other elements into a known structure and scaling its cell", "space_group": "P6/mmm", "cell": {"a": 5.958, "c": 4.572}, "sites": [["La", "1a", 0, 0, 0], ["Pt", "2c", "1/3", "2/3", 0], ["In", "3g", 0.5, 0, 0.5]]}}, "values": {"formation_energy_eV_per_atom": -0.735, "energy_above_hull_meV_per_atom": 133, "cohesive_energy_eV_per_atom": 4.48, "band_gap_eV": 0.0, "states_at_fermi_level_per_eV_per_atom": 0.42, "unenhanced_sommerfeld_coefficient_mJ_per_K2_per_mol_of_atoms": 1.0, "density_g_per_cm3": 10.88, "volume_Å3_per_atom": 22.22, "magnetic_order": "none", "formation_energy_with_spin_orbit_eV_per_atom": -0.71, "band_gap_with_spin_orbit_eV": 0.0, "states_at_fermi_level_with_spin_orbit_per_eV_per_atom": 0.44, "dimensions_of_bonding": 3, "is_polar": false, "nearest_neighbours_Å": {"Pt–In": 2.8, "La–Pt": 3.4}, "neighbours": {"La": "6 Pt at 3.40 Å and 12 In at 3.69 Å", "Pt": "6 In at 2.80 Å, 3 Pt at 3.40 Å and 3 La at 3.40 Å", "In": "4 Pt at 2.80 Å, 4 In at 2.94 Å and 4 La at 3.69 Å [icosahedron]"}, "lowest_mixture_of_other_formulas": [{"formula": "La2Pt3In4", "space_group": "Pnma", "share_of_atoms": 0.75, "formation_energy_eV_per_atom": -0.954, "structure_is_by_analogy": true}, {"formula": "PtIn2", "space_group": "Fm-3m", "share_of_atoms": 0.25, "formation_energy_eV_per_atom": -0.608, "structure_is_from": "the Materials Project"}], "energy_above_that_mixture_meV_per_atom": 133}, "notes_on_the_results": {"notes": ["No lower state came from starting with parallel or opposed spins."]}, "run_times": {"relaxation_and_ground_state": ["The learned potential PET-MAD, first guess at the structure, which DFT may not use (6 atoms): 16 s on 4 vCPUs (AMD EPYC).", "Our DFT code, r²SCAN single point, 9 runs: from 7 s (6 atoms, 288 k-points, light settings) to 39 s (12 atoms, 144 k-points, spin-polarised, light settings) on 4 vCPUs (AMD EPYC), summing to 2.5 min.", "Our DFT code, r²SCAN relaxation (6 atoms, 441 k-points, 5 steps): 15 s on 4 vCPUs (AMD EPYC).", "Our DFT code, r²SCAN relaxation (6 atoms, 891 k-points, 5 steps): 9 s on 16 vCPUs (AMD EPYC).", "Our DFT code, r²SCAN single point with band energies (6 atoms, 441 k-points, bands at 152 k-points): 13 s on 4 vCPUs (AMD EPYC).", "Our DFT code, r²SCAN single point with density of states (6 atoms, 175 k-points, 1,400-point k-mesh for the density of states): 6 s on 4 vCPUs (AMD EPYC).", "Our DFT code, r²SCAN+SOC single point with density of states (6 atoms, 175 k-points, 1,400-point k-mesh for the density of states): 13 s on 16 vCPUs (AMD EPYC).", "Together these used 19 vCPU-minutes."]}}